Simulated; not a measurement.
{"formula": "Ta6NbPt", "space_group": "Amm2", "property": "optical response and colour of a metal", "method": {"name": "r²SCAN", "program": "dft", "known_error": "In our tests on 21 metals, its reflectance near 633 nm missed the measured one by 4 percentage points in the median, but by 19 to 28 in copper, TiN and AuAl₂, and in an earlier test by 38 in VN."}, "notes": ["The spectrum is that of independent particles, without local fields or spin–orbit coupling. The free electrons' damping isn't calculated, but taken as 0.1 eV. The transitions between bands are smeared by 0.1 eV, and their lifetimes, which would smooth peaks and dips, are left out.", "A reflectance is a flat surface's at normal incidence, and the colour is that of its mirror reflection in daylight. They and ε are means over polarisations. The film is free-standing and has that mean ε, and the sunlight is AM1.5G. The sphere is far smaller than the wavelength, and a value for a range is a mean over photon energy.", "The lowest plasmon is taken as the first energy at which ε₁ rises through zero with an ε₂ under 2, or under 5 if that zero is sharp. The strongest peak of energy loss can lie far higher. Over 8 eV ε₁ often grazes zero, so the plasmon can be many eV wide, and another zero could have counted. Its energy hasn't been tested against measurement."], "structure": {"cell": {"a": 4.632, "b": 9.209, "c": 6.556}, "sites": [["Ta", "2a", 0, 0, 0], ["Ta", "2b", 0.5, 0, 0.2491], ["Ta", "4d", 0, 0.2479, 0.2466], ["Ta", "4e", 0.5, 0.2483, 0.9974], ["Nb", "2a", 0, 0, 0.4933], ["Pt", "2b", 0.5, 0, 0.7476]], "relaxed_in": "r²SCAN", "starting_structure": "a calculated one from the Alexandria database"}, "values": {"unscreened_plasma_energy_of_free_electrons_eV": 4.86, "least_unscreened_plasma_energy_over_polarisations_eV": 4.18, "polarisation_of_plasmon_and_onset": "along c", "lowest_plasmon_eV": 22.42, "interband_onset_eV": null, "reflectance_percent": {"450 nm": 58, "550 nm": 63, "633 nm": 66, "650 nm": 67}, "permittivity_at_633_nm": {"ε1": -11, "ε2": 25}, "interband_ε2": {"0.5 eV": 106, "0.75 eV": 86, "1 eV": 74, "1.25 eV": 49, "1.5 eV": 37, "2 eV": 24, "3 eV": 13, "5 eV": 14}, "plasmonic_quality_−ε1/ε2_at_633_nm": 0.42, "colour_CIELAB": {"L*": 83, "a*": 0, "b*": 5, "C*": 5}, "sunlight_absorbed_by_an_opaque_piece_percent": 32, "daylight_through_a_10_nm_film_percent": 18, "width_of_hyperbolic_range_eV": 0.0, "absorption_of_a_small_sphere_in_water_um2_per_um3": {"400 to 700 nm": 14, "700 to 1350 nm": 3.0}, "mean_interband_ε2_from_800_to_2500_nm": 69}, "ground_state": {"method": "r²SCAN", "program": "dft", "energy_above_hull_meV_per_atom": 65, "magnetic_order": "none"}, "notes_on_the_results": {"notes": ["The free electrons' plasma energy is 4.86 eV (4.9 along a, 4.2 along b and 5.4 along c). The plasmon is given for light polarised along c, where the crystal conducts best. That polarisation's ε₁ first rises through zero at 3.28 eV, but with an ε₂ of 12 that is too damped to count as a plasmon. The lowest zero that is sharp, or has little loss, is the plasmon at 22.42 eV.", "For light polarised along c, the ε₂ of the transitions between bands is already over 1 at 0.3 eV, the lowest energy that is looked at, so no onset is given. A clear window, in which it stays under 1 just above the plasmon, is looked for only where the plasmon lies under 5 eV.", "At 633 nm, depending on the polarisation, it reflects 63% along a, 68% along b and 67% along c, a contrast of 5 points.", "The absorption of a small sphere of it in water has no strong, clear peak between 0.5 and 5 eV, but rises to 36 μm² per μm³ by 5 eV. The sphere's plasmon needs ε₁ near −3.5 and a small ε₂.", "From 3.22 eV to 4.68 eV, ε₁ is negative for one polarisation and positive for another, and that is the widest of several such stretches. But to count as hyperbolic it has to be larger in size than ε₂ in both, and no such range is 0.05 eV wide. Within that stretch it comes nearest at 4.36 eV, where ε is −0.75 + 13i along a, 0.73 + 12i along b and 0.21 + 13i along c."]}, "run_times": {"this_property": ["r²SCAN single point with independent-particle optics (8 atoms, 420 k-points, 210-point k-mesh for the optics, 138 bands, k·p interpolation between the k-points): 2.1 min on 4 vCPUs (AMD EPYC)."]}}